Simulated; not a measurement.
{"formula": "NaLiCoO3", "space_group": "C2/c", "property": "effective masses", "method": {"name": "r²SCAN+U without spin–orbit coupling or phonons, as the bare bands' conductivity masses, averaged over each edge's carriers at 300 K", "program": "The DFT code and BoltzTraP2 26.3.1", "known_error": "We have no test on magnets, whose masses depend strongly on the functional and the U."}, "notes": ["A carrier's mass is the harmonic mean over directions.", "The distance to the next band is the least at one k-point, among the states within 0.1 eV of the edge.", "The moments are held in their order, which a real crystal may have lost at 300 K. Another order, even of nearly the same energy, can halve or double a heavy mass.", "These masses can depend strongly on the U, and with the same U two codes differed by a quarter in one of our tests. Real carriers in such a crystal may hop as small polarons, which are left out.", "Coordinates of k are in the reciprocal axes of the conventional cell.", "The remaining notes are on the crystal's structure and ground state.", "In our tests on oxides, the gap in r²SCAN with a U missed measured ones by 0.5 eV on average, and was about as often too wide as too narrow.", "r²SCAN+U can choose the wrong magnetic order, or give one to a crystal that really has none."], "caution": "Some of these results are doubtful; see the notes after them.", "structure": {"cell": {"a": 5.07, "b": 9.99, "c": 5.005, "beta": 101.82}, "sites": [["Na", "4e", 0, 0.2455, 0.25], ["Li", "4e", 0, 0.9319, 0.25], ["Co", "4e", 0, 0.5659, 0.25], ["O", "4e", 0, 0.7375, 0.25], ["O", "8f", 0.2307, 0.454, 0.5075]], "relaxed_in": "r²SCAN+U (U = 2.3 eV on Co)", "starting_structure": "a calculated one from the Alexandria database"}, "values": {"electron_mass_mₑ": 2.7, "electron_masses_by_direction_mₑ": {"at 14° from [101]": 1.4, "at 13° from [10−1]": 2.9, "along b": 14}, "electron_density_of_states_mass_mₑ": 4.9, "effective_density_of_conduction_states_at_300_K_per_cm3": 2.7e+20, "conduction_bottom_at": "near k = (0.4, 0, −0.41)", "distance_to_the_next_conduction_band_of_its_spin_eV": 0.62, "hole_mass_mₑ": 2.6, "hole_masses_by_direction_mₑ": {"at 8° from [101]": 1.2, "at 7° from [10−1]": 5.4, "along b": 7.6}, "hole_density_of_states_mass_mₑ": 5.4, "effective_density_of_valence_states_at_300_K_per_cm3": 3.2e+20, "valence_top_at": "near k = (0.36, 1, −0.37)", "distance_to_the_next_valence_band_of_its_spin_eV": 0.27}, "ground_state": {"method": "r²SCAN+U", "program": "dft", "energy_above_hull_meV_per_atom": 68, "magnetic_order": "antiferromagnetic"}, "notes_on_the_results": {"notes": ["The gap of these bands, 0.98 eV, is well under HSE06's, 2.27, but HSE06 can overstate the gaps of such compounds, so either may be the nearer."]}, "run_times": {"this_property": ["r²SCAN+U single point with band energies, 6 runs (12 atoms, 288 k-points, spin-polarised): from 12 s (bands at 2 k-points) to 52 s (bands at 320 k-points) on 16 vCPUs (Intel Xeon), summing to 3.7 min.", "BoltzTraP2, band interpolation and Boltzmann transport (12 atoms, 6 bands, 516 irreducible k-points): 13 s on 4 vCPUs (Intel Xeon).", "Together these used 60 vCPU-minutes."]}}